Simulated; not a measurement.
{"formula": "BAs", "space_group": "F-43m", "property": "core-level shift in X-ray photoemission", "of": {"line": "B 1s", "reference": "ZrB₂, in space group 191"}, "method": {"name": "r²SCAN without spin–orbit coupling, with a core electron taken out of one atom in a supercell of 54 atoms, and the valence electrons relaxed (ΔSCF). Our own script subtracts the reference crystal's result", "program": "VASP 6.6.1, with our DFT code and pydefect 0.10.1 for a charged supercell's images", "known_error": "In our tests on 31 lines of mostly covalent crystals with a gap and no oxygen or halogen, it missed the measured shifts by 0.3 eV on average, usually too high, and by about 0.9 in diamond, AlN and ZnS, while in ionic oxides most shifts were about 1 eV too high."}, "notes": ["The hole leaves the supercell charged. The screening part includes a correction of +0.25 eV for its periodic images, with the electrons' permittivity of 9.3 that our DFT code gives in r²SCAN.", "Counted from the valence band's top, as the known error's measurements of such crystals are too, a shift tells as much of that top as of the atom's charge. Counted from the Fermi level, as most spectra are, the line would lie higher by up to that top's real distance from the conduction band. The top is r²SCAN's, whose error differs between kinds of state, so a small shift between two crystals with unlike tops may be the functional's.", "A positive shift is a higher binding energy than the reference's. The initial-state part is from the level's depth in the ground state, and the screening part is positive where the hole is screened less well than in the reference. Satellites, vibrations and surfaces are left out.", "The level's depth is from the crystal's own cell, and the screening part from two runs of the supercell with the same settings, with the hole and without. There the hole's atom is a species of its own, and the others may have softer PAW files.", "The reference was calculated at its measured structure.", "The remaining notes are on the crystal's structure and ground state.", "The gap in r²SCAN is typically 20 to 30% too narrow, by our tests."], "structure": {"cell": {"a": 4.784}, "sites": [["B", "4a", 0, 0, 0], ["As", "4c", 0.25, 0.25, 0.25]], "relaxed_in": "r²SCAN", "starting_structure": "a measured one from the Crystallography Open Database"}, "values": {"binding_energy_from_the_valence_band_top_eV": 188.35, "binding_energy_shift_eV": 0.45, "initial_state_part_eV": 0.37, "screening_part_eV": 0.08, "counted_from": "the valence band's top", "reference_counted_from": "the Fermi level"}, "ground_state": {"method": "r²SCAN", "program": "our DFT code", "energy_above_hull_meV_per_atom": 19, "magnetic_order": "none"}, "run_times": {"this_property": ["Our DFT code, r²SCAN DFPT permittivity and Born charges with their ground state (2 atoms, 9×9×9 k-mesh, 9×9×9 k-mesh for the density and further k-points of its own for the field's response): 6 s on 4 vCPUs (AMD EPYC).", "pydefect, image-charge correction: 1 s on 4 vCPUs (AMD EPYC).", "Its runs, timed or not, include those on its reference."]}}